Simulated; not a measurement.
{"formula": "Rh2NbSi", "space_group": "P4/mmm", "property": "electric field gradients and quadrupole couplings", "method": {"name": "r²SCAN", "program": "dft", "known_error": "In our tests on 74 crystals, 83 quadrupole couplings of various elements lay typically 10% from the measured ones, and within 25% four times in five, though small ones can be far off."}, "notes": ["The gradients are for atoms at rest. Vzz is the tensor's principal value of largest size. A coupling is the size of eQVzz/h, for the isotope's tabulated quadrupole moment Q (Stone, IAEA, INDC(NDS)-0833, 2021)."], "caution": "Some of these results are doubtful; see the notes after them.", "structure": {"cell": {"a": 2.826, "c": 7.027}, "sites": [["Rh", "2g", 0, 0, 0.2948], ["Nb", "1c", 0.5, 0.5, 0], ["Si", "1d", 0.5, 0.5, 0.5]], "relaxed_in": "r²SCAN", "starting_structure": "a calculated one from the Alexandria database"}, "values": {"sites": {"Rh": {"Vzz_1e21_V_per_m2": -4.04, "asymmetry": 0.0}, "Nb": {"Vzz_1e21_V_per_m2": -0.35, "asymmetry": 0.0, "Vzz_axis": "along c", "isotope": "93Nb", "quadrupole_coupling_size_MHz": 2.71, "highest_NQR_line_MHz": 0.452}, "Si": {"Vzz_1e21_V_per_m2": -1.67, "asymmetry": 0.0}}}, "ground_state": {"method": "r²SCAN", "program": "dft", "energy_above_hull_meV_per_atom": 90, "magnetic_order": "none"}, "notes_on_the_results": {"notes": ["By Löwdin's projections, Nb's d orbitals hold 4.21 electrons, and dxy + dx²−y² − (dxz + dyz)/2 − dz² is +0.33, with z along the axis of Vzz. These counts move charge from anions to cations, so they compare only between sites with like neighbours, and to about 0.03 electron. A positive imbalance makes Vzz more positive, but uneven p orbitals, which aren't counted, often outweigh it.", "At Rh and Si, a coarser mesh of k-points may change the gradient by up to a quarter, or by 0.04 × 10²¹ V/m² where it is small."]}, "run_times": {"this_property": ["r²SCAN single point with electric field gradients (4 atoms, 17,248 k-points): 13 s on 16 vCPUs (AMD EPYC).", "r²SCAN single point with electric field gradients (4 atoms, 7,056 k-points): 20 s on 4 vCPUs (AMD EPYC).", "r²SCAN single point (4 atoms, 3,888 k-points): 18 s on 4 vCPUs (AMD EPYC).", "Together these used 6.0 vCPU-minutes."]}}